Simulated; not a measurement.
{"formula": "Ca4Al6O13", "space_group": "I-43m", "property": "Seebeck coefficient against doping and temperature", "of": {"carriers": "holes"}, "method": {"name": "Boltzmann equation at a constant relaxation time, on HSE06's bands with spin–orbit coupling, as our own script fitted them to its levels and r²SCAN's", "program": "The DFT code and BoltzTraP2 26.3.1"}, "notes": ["BoltzTraP2 interpolated the bands from 26 k-points that symmetry leaves distinct, and misses further points near the edges by about 1 meV.", "Each mass is that of one parabolic band with as many holes and the same conductivity or Seebeck coefficient.", "While one sign of carrier conducts, the coefficient depends on how the relaxation time changes with energy, and not on its length. The second set of values has scattering in proportion to the density of states, which in doped crystals missed measurements by more, nearly always falling short, and sometimes had the wrong sign.", "Doping only moves the Fermi level in the static crystal's bands, which is crude at 10²¹ per cm³. Phonon drag and polarons are left out, and whether the crystal can be so doped or so heated isn't calculated.", "The remaining notes are on the crystal's structure and ground state.", "The gap in r²SCAN is typically 20 to 30% too narrow, by our tests."], "caution": "Some of these results are doubtful; see the notes after them.", "structure": {"cell": {"a": 8.795}, "sites": [["Ca", "8c", 0.1538, 0.1538, 0.1538], ["Al", "12d", 0.25, 0.5, 0], ["O", "2a", 0, 0, 0], ["O", "24g", 0.1397, 0.1397, 0.4101]], "relaxed_in": "r²SCAN", "starting_structure": "a calculated one from the Materials Project"}, "values": {"net_doping_per_cm3": [1e+18, 1e+19, 1e+20, 1e+21], "seebeck_coefficient_microvolt_per_K": {"300 K": [826, 628, 430, 229], "600 K": [917, 719, 521, 326], "900 K": [1005, 808, 610, 414]}, "seebeck_coefficient_with_scattering_by_density_of_states_microvolt_per_K": {"300 K": [800, 602, 404, 206], "600 K": [982, 785, 588, 398], "900 K": [1064, 867, 669, 472]}, "conductivity_over_relaxation_time_1e18_per_ohm_m_s": {"300 K": [0.00023, 0.0023, 0.023, 0.21], "600 K": [0.00014, 0.0014, 0.014, 0.13], "900 K": [0.00015, 0.0015, 0.015, 0.15]}, "fermi_level_below_the_valence_band_top_eV": {"300 K": [-0.22, -0.16, -0.1, -0.04], "600 K": [-0.47, -0.35, -0.23, -0.11], "900 K": [-0.73, -0.55, -0.37, -0.19]}, "conductivity_mass_in_electron_masses": {"300 K": [120, 120, 120, 130], "600 K": [210, 210, 210, 210], "900 K": [180, 180, 180, 180]}, "seebeck_mass_in_electron_masses": {"300 K": [13, 13, 13, 12], "600 K": [13, 13, 13, 14], "900 K": [18, 18, 18, 18]}, "highest_power_factor_over_relaxation_time_1e10_W_per_m_K2_s": {"300 K": 1.1, "600 K": 1.4, "900 K": 2.6}, "doping_at_that_power_factor_per_cm3": {"300 K": 1e+21, "600 K": 1e+21, "900 K": 1e+21}, "seebeck_coefficient_at_that_power_factor_microvolt_per_K": {"300 K": 229, "600 K": 326, "900 K": 414}, "gap_of_these_bands_eV": 5.55}, "ground_state": {"method": "r²SCAN", "program": "dft", "energy_above_hull_meV_per_atom": 38, "magnetic_order": "none"}, "notes_on_the_results": {"notes": ["The holes are so heavy that they may hop rather than move in bands, which the calculation assumes.", "The bands are r²SCAN's, corrected by a fit to HSE06's own levels at 29 k-points. Near the edges the fit misses a point that is left out of it by about 1 meV, on average.", "The bands have a gap of 5.55 eV, against a gap of 4.51 eV in r²SCAN with spin–orbit coupling.", "Within 0.3 eV of their top, the valence bands have maxima at H (one valley, shared by 2 bands), at H (one valley, 0.02 eV lower), at H (one valley, shared by 3 bands, 0.18 eV lower) and at Γ (one valley, shared by 3 bands, 0.25 eV lower). Valleys with a barrier of under 15 meV between them count as one.", "The highest power factor is sought among the dopings of 10¹⁷ to 10²¹ per cm³ that give the coefficient the carriers' own sign, and leave the Fermi level within 0.5 eV of the gap. At 300, 600 and 900 K it is still rising at one of those limits.", "The remaining notes are on the crystal's structure and ground state.", "Learned potentials relaxed some other structures of this formula and put them higher, and DFT didn't calculate them, so one may still be lower."], "on_the_method": {"known_error": "In our only tests with gaps over 1 eV in r²SCAN, on three oxides and TiCoSb, whose gaps reach 2.2 eV, it fell short of all 14 measured coefficients, typically by a third."}}, "run_times": {"this_property": ["r²SCAN+SOC single point with band energies, 4 runs (23 atoms, 3×3×3 k-mesh): from 13 s (bands at 4 k-points) to 42 s (bands at 40 k-points) on 16 vCPUs (AMD EPYC), summing to 87 s.", "Gaussian-process model of a hybrid's correction to the bands, 3 runs: 1 to 2 s each on 4 vCPUs (AMD EPYC), summing to 5 s.", "HSE06+SOC single point with band energies, 3 runs (23 atoms, 3×3×3 k-mesh, light settings): from 2.4 min to 2.6 min (both of those: bands at 9 k-points) on 32 vCPUs (AMD EPYC), summing to 7.5 min.", "BoltzTraP2, band interpolation and Boltzmann transport (23 atoms, 40 bands, 26 irreducible k-points): 11 s on 4 vCPUs (AMD EPYC).", "BoltzTraP2, band interpolation and search for valleys (23 atoms, 40 bands, 26 irreducible k-points): 4 s on 4 vCPUs (AMD EPYC).", "Together these used 4.4 vCPU-hours."]}}